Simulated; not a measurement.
{"formula": "BaTeSe", "space_group": "Cc", "property": "spin–orbit splittings at the band edges", "method": {"name": "r²SCAN with spin–orbit coupling", "program": "dft", "known_error": "In our tests on 11 semiconductors with no atom heavier than tellurium, r²SCAN's split-off energies were typically 5% under the measured ones (in Carrier and Wei, arXiv:cond-mat/0403409), while its gaps are usually too narrow, and its spin splittings have had only one test against measurement (Sakano et al., arXiv:1205.3005)."}, "notes": ["The bands, and so the gap, were made self-consistent with spin–orbit coupling, with no atom moved.", "Coordinates of k are in the reciprocal axes of the conventional cell.", "The remaining notes are on the crystal's structure and ground state.", "Without spin–orbit coupling, a narrow gap in r²SCAN+rVV10 of a compound of Sb, Te, Hg or Tl can be too wide as well as too narrow."], "caution": "Some of these results are doubtful; see the notes after them.", "values": {"r²SCAN_gap_without_the_coupling_eV": 0.77, "r²SCAN_gap_with_the_coupling_eV": 0.69, "valence_top_at": "near k = (0.47, 0.5, 0.06)", "conduction_bottom_at": "near k = (0.01, 0.99, −0.05)", "valence_spin_splitting_meV": 9, "valence_spin_splitting_coefficient_α_eV_Å": 0.12, "conduction_spin_splitting_meV": 12, "conduction_spin_splitting_coefficient_α_eV_Å": 0.36}, "structure": {"cell": {"a": 5.11, "b": 10.216, "c": 8.852, "beta": 106.94}, "sites": [["Ba", "4a", 0, 0.1399, 0], ["Te", "4a", 0.1367, 0.3947, 0.778], ["Se", "4a", 0.3476, 0.1114, 0.7196]], "relaxed_in": "r²SCAN+rVV10", "starting_structure": "a calculated one from the Alexandria database"}, "ground_state": {"method": "r²SCAN+rVV10", "program": "dft", "energy_above_hull_meV_per_atom": 100, "magnetic_order": "none"}, "notes_on_the_results": {"notes": ["r²SCAN's gap with the coupling, 0.69 eV, is well under HSE06's with spin–orbit coupling, 1.17, which can make the spin splittings many times too large.", "Without the coupling, neither edge is a threefold level that lies clear of the other bands, so no split-off energy is given.", "Spins at the valence edge: the band's two branches lie 8.6 meV apart. The edge lies 0.051 Å⁻¹ from the zone-boundary point k = (0.5, 0.5, 0), where time reversal makes them meet, and 2.9 meV higher than the band there. Near that point they part by 2αk, with a linear coefficient α of 0.12 eV Å roughly along [1 0 0] and next to nothing across it. The spins keep mostly to one axis, roughly along [1 −1 0]. Their component along it makes up 98% of their squared length, with each direction of k weighted by its splitting squared. The points that are equivalent to it, or nearly, have other axes, and over them all the share is 78%. Rashba's pattern makes up 23% of the spins' squared length, with the same weights.", "Spins at the conduction edge: the band's two branches lie 12 meV apart. The edge lies 0.034 Å⁻¹ from the zone-boundary point k = (0, 1, 0), where time reversal makes them meet, and 1.9 meV lower than the band there. Near that point they part by 2αk, with a linear coefficient α of 0.36 eV Å along [0 1 0], 0.30 along [3 0 −1], and next to nothing at right angles to both. The edge's offset is partly in a direction with less splitting, and parts the levels only as 0.018 Å⁻¹ would at the largest α. The spins circle round the point at right angles to k, in Rashba's pattern. Their component along any one axis makes up at most 59% of their squared length, with each direction of k weighted by its splitting squared. Rashba's pattern makes up 98% of the spins' squared length, with the same weights."]}, "run_times": {"this_property": ["r²SCAN single point, 2 runs (6 atoms): 9 s (45 k-points) and 22 s (192 k-points) on 4 vCPUs (Intel Xeon).", "r²SCAN single point with band energies (6 atoms, 96 k-points, bands at 180 k-points): 13 s on 16 vCPUs (AMD EPYC).", "r²SCAN single point with band energies, 3 runs (6 atoms, 96 k-points): from 15 s (bands at 15 k-points) to 22 s (bands at 43 k-points) on 4 vCPUs, summing to 56 s.", "r²SCAN+SOC single point with band energies (6 atoms, 75 k-points, with a search for the band edges over many further k-points): 23 s on 16 vCPUs (AMD EPYC).", "Together these used 15 vCPU-minutes."]}}